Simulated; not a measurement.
{"formula": "IrPtSn2", "space_group": "P-3m1", "property": "Bader charges", "method": {"name": "r²SCAN, with Bader's analysis of the density", "program": "our DFT code", "known_error": "In our tests on over 100 crystals, our DFT code's and VASP's mean charges of an element differed by 0.01 e in the median, and by about 0.3 e at most, in perchlorates, where our DFT code's match a calculation with all the electrons."}, "notes": ["A Bader charge is not an oxidation state: in a salt it's usually smaller, and in an alloy it also counts how the atoms share the space.", "Our own script averages the atoms' charges, and gives any maximum of the density on a bond between two like atoms of a non-metal or metalloid to those atoms.", "Electrons between the atoms, as in an electride, count as an atom's unless the density has a maximum there.", "The values leave out spin–orbit coupling."], "structure": {"cell": {"a": 4.062, "c": 5.556}, "sites": [["Ir", "1a", 0, 0, 0], ["Pt", "1b", 0, 0, 0.5], ["Sn", "2d", "1/3", "2/3", 0.2408]], "relaxed_in": "r²SCAN", "starting_structure": "a calculated one from the Open Quantum Materials Database"}, "values": {"mean_charges_e": {"Ir": -0.94, "Pt": -0.92, "Sn": 0.93}, "mean_basin_volumes_Å3": {"Ir": 21.7, "Pt": 22.3, "Sn": 17.7}}, "ground_state": {"method": "r²SCAN", "program": "our DFT code", "energy_above_hull_meV_per_atom": 0, "magnetic_order": "none"}, "run_times": {"this_property": ["Our DFT code, r²SCAN single point with Bader charges (4 atoms, 3,072 k-points): 20 s on 4 vCPUs (AMD EPYC)."]}}